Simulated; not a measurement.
{"formula": "CsRbSbF5", "space_group": "Cmcm", "property": "Bader charges", "method": {"name": "r²SCAN, with Bader's analysis of the density", "program": "our DFT code", "known_error": "In our tests on over 100 crystals, our DFT code's and VASP's mean charges of an element differed by 0.01 e in the median, and by about 0.3 e at most, in perchlorates, where our DFT code's match a calculation with all the electrons."}, "notes": ["A Bader charge is not an oxidation state: in a salt it's usually smaller, and in an alloy it also counts how the atoms share the space.", "Our own script averages the atoms' charges, and gives any maximum of the density on a bond between two like atoms of a non-metal or metalloid to those atoms.", "The values leave out spin–orbit coupling.", "The remaining notes are on the crystal's structure and ground state.", "The gap of a halide in r²SCAN is typically 25 to 35% too narrow, by our tests."], "values": {"mean_charges_e": {"Cs": 0.92, "Rb": 0.92, "Sb": 2.17, "F": -0.8}, "mean_basin_volumes_Å3": {"Cs": 33.3, "Rb": 26.7, "Sb": 20.7, "F": 16.4}}, "structure": {"cell": {"a": 6.524, "b": 14.197, "c": 7.033}, "sites": [["Cs", "4c", 0, 0.0561, 0.25], ["Rb", "4c", 0, 0.7421, 0.25], ["Sb", "4c", 0, 0.4031, 0.25], ["F", "4c", 0, 0.2651, 0.25], ["F", "16h", 0.2255, 0.376, 0.0471]], "relaxed_in": "r²SCAN", "starting_structure": "a calculated one, made by putting other elements into a structure from the Materials Project or the Crystallography Open Database and relaxing it with the learned potential PET-OMat"}, "ground_state": {"method": "r²SCAN", "program": "our DFT code", "energy_above_hull_meV_per_atom": 8, "magnetic_order": "none"}, "run_times": {"this_property": ["Our DFT code, r²SCAN single point with Bader charges (16 atoms, 144 k-points): 24 s on 4 vCPUs (AMD EPYC)."]}}